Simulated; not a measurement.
{"reaction": "YCl2(NHMe) → YCl2 + NHMe", "what": "Loss of NHMe from dichloro(methylamido)yttrium as a radical, in the gas", "ligands": {"NHMe": "methylamido"}, "about": "Each species is calculated as one uncharged molecule in vacuum, in its lowest form found, whatever its form in a real solid, liquid or vapour. Molecules are chosen to fill series, and some have never been made.", "series": ["Loss of NHMe from MCl2(NHMe) as a radical, in the gas", "Loss of X from YCl2X as a radical, in the gas", "Loss of NHMe from Y(NHMe)Z2 as a radical, in the gas"], "method": {"program": "The DFT code, in Gaussian basis sets, with all electrons and scalar relativity (X2C).", "structures": "Shapes, conformers and spins were searched with the learned potential OrbMol-v2. The lowest few of each spin were then relaxed in PBE0-D3(BJ), which also gave the harmonic vibrations. That used x2c-TZVPPall on C and H, and the energies' basis on other atoms.", "energies": "Single points on those structures, each with a search for lower electronic states, in x2c-TZVPPall (quadruple zeta from K on) with added diffuse functions, and with no counterpoise correction. Open shells are unrestricted, and so is a singlet where that lowers it. Each species has the spin that is lowest in ωB97M-V, which is the main method. ωB97M(2) is a double hybrid. Its second-order term can fail badly for a partly filled d shell, above all in the first row.", "CCSD(T)": "On restricted Hartree–Fock orbitals, in x2c-TZVPPall, plus MP2's change on going to x2c-QZVPPall with added diffuse functions. Hf to Hg instead have cc-pwCVTZ-PP and cc-pwCVQZ-PP, with core potentials. The valence is correlated, with any shells just under it, and the rest is frozen. It isn't extrapolated to a complete basis.", "thermal_terms": "An ideal gas at 1 bar, of rigid rotors with PBE0-D3(BJ)'s unscaled harmonic vibrations. The entropy of modes under about 100 cm⁻¹ is damped by Grimme's formula. Only one conformer counts, so entropies and free energies of floppy molecules are rough. All the methods share these terms, and the spin–orbit shift.", "charges_and_bond_orders": "Intrinsic charges and spin populations come from the DFT code's own form of intrinsic atomic orbitals, and bond orders are Wiberg–Mayer indices in similar orbitals.", "spin_orbit_coupling": "Its shift is that of self-consistent two-component PBE0, in a triple-zeta basis with spin–orbit core potentials on heavy atoms. A light degenerate radical has its first-order lowering instead, and a free F, Cl or Br atom has its hydride's shift plus that lowering (an atom's from the DFT code's built-in PBE atom)."}, "check_against_measurements": "This reaction counts as unchecked, as the check had too few cases like it. On 30 measured transition metals' bond enthalpies (nearly all to F, Cl or methyl, and none of them to Zr or Hf), ωB97M-V is off by a mean of 18 kJ/mol (4.8%), and passes the marks that were set beforehand.", "check_of_the_search": "Of 139 random reactions that were searched again, with 2.5 times the effort and other random starts, 0 of 263 species and 2 of 32 saddles came out over 4 kJ/mol lower. The largest fall in a barrier was 41 kJ/mol (13%). The reaction enthalpies moved by a mean of 0.1 kJ/mol (0.04%). That leaves out 1 whose repeat hadn't ended.", "products_less_reactants": {"enthalpy_at_298_K_kJ_per_mol": {"ωB97M-V": 393.1, "PBE0-D3(BJ)": 377.6, "r²SCAN-D4": 372.1, "ωB97M(2)": 386.5, "CCSD(T)": 393.2}, "agreement": "The 5 values agree on its sign. They span 21 kJ/mol, or 5% of ωB97M-V's.", "its_parts_kJ_per_mol": {"ωB97M-V electronic energy": 403.7, "spin–orbit shift": 0.0, "PBE0-D3(BJ) zero-point energy": -11.4, "heating to 298 K": 0.8}, "PBE0-D3(BJ)_entropy_at_298_K_J_per_mol_K": 163, "ωB97M-V_Gibbs_energy_at_1_bar_kJ_per_mol": {"298 K": 344, "500 K": 310, "700 K": 275}, "D3(BJ)_dispersion's_part_of_PBE0's_value_kJ_per_mol": 5.5}, "the_broken_bond_in_PBE0-D3(BJ)": {"ligand": "NHMe", "distances_Å": {"Y–N": 2.091}, "bond_order": 1.06, "relaxed_force_constant_N_per_m": 270, "ligand's_intrinsic_charge_e": -0.34, "ligand's_Bader_charge_e": -0.62, "electronic_energy_to_part_the_unrelaxed_fragments_kJ_per_mol": 392, "their_relaxation_afterwards_kJ_per_mol": {"the rest": -3, "the ligand": -3}}, "ceilings_on_the_rate": {"method": "A rough ceiling, as no path was searched: the equilibrium constant, times the rate at which the two products would rejoin if every collision of hard spheres 5 Å across did so, and at most kT/h. A barrier to rejoining, a change of spin or the need to line up makes the real rate lower, perhaps by powers of ten. It's the forward rate alone, in the high-pressure limit, so a small molecule at a reactor's pressure can be far slower, and a surface far faster. The rates aren't checked against measurements, and an error of 10 kJ/mol changes one 8-fold at 300 °C. The methods share their entropies, whose error can be tenfold too, and isn't in the spread.", "200 °C": {"log10_of_the_rate_per_s": {"ωB97M-V": -24.8, "PBE0-D3(BJ)": -23.1, "r²SCAN-D4": -22.5, "ωB97M(2)": -24.1, "CCSD(T)": -24.8}, "spread_across_methods_in_powers_of_ten": 2.3, "in_ωB97M-V": {"set_by": "the products' parting", "ΔH_kJ_per_mol": 391, "log10_of_the_prefactor_of_exp(−ΔH/RT)_per_s": 18.4}}, "300 °C": {"log10_of_the_rate_per_s": {"ωB97M-V": -17.2, "PBE0-D3(BJ)": -15.8, "r²SCAN-D4": -15.3, "ωB97M(2)": -16.6, "CCSD(T)": -17.2}, "spread_across_methods_in_powers_of_ten": 1.9, "in_ωB97M-V": {"set_by": "the products' parting", "ΔH_kJ_per_mol": 390, "log10_of_the_prefactor_of_exp(−ΔH/RT)_per_s": 18.3}}, "400 °C": {"log10_of_the_rate_per_s": {"ωB97M-V": -11.9, "PBE0-D3(BJ)": -10.7, "r²SCAN-D4": -10.3, "ωB97M(2)": -11.4, "CCSD(T)": -11.9}, "spread_across_methods_in_powers_of_ten": 1.6, "in_ωB97M-V": {"set_by": "the products' parting", "ΔH_kJ_per_mol": 389, "log10_of_the_prefactor_of_exp(−ΔH/RT)_per_s": 18.3}}}, "species": [{"species": "YCl2(NHMe)", "name": "dichloro(methylamido)yttrium", "formula": "CH4Cl2NY", "spin": "singlet", "starts_relaxed": {"by the learned potential": 24, "by DFT, until clearly higher": 1}, "in_PBE0-D3(BJ)": {"bonds_to_the_centre": [{"ligand": "Cl", "count": 2, "distances_Å": {"Y–Cl": 2.464}, "bond_order": 0.89, "relaxed_force_constant_N_per_m": 175, "ligand's_intrinsic_charge_e": -0.48}, {"ligand": "NHMe", "count": 1, "distances_Å": {"Y–N": 2.091}, "bond_order": 1.06, "relaxed_force_constant_N_per_m": 270, "ligand's_intrinsic_charge_e": -0.34}], "angles_degrees": {"Cl–Y–Cl": [128], "Cl–Y–N": [116]}, "centre's_charge_e": {"intrinsic": 1.3, "Bader": 2.13}, "dipole_moment_D": 2.94, "highest_filled_level_eV": -7.07, "orbital_gap_eV": 4.92, "zero_point_energy_kJ_per_mol": 144.6, "entropy_at_298_K_J_per_mol_K": 391, "strongest_harmonic_infrared_bands_[cm⁻¹,km/mol]": [[373, 140], [524, 108], [563, 98], [1108, 101], [3004, 84]], "atoms_Å": "Y 0.000 0.000 0.000; Cl -1.924 -1.505 0.325; Cl 0.376 2.230 0.985; C 2.744 -0.081 -1.677; N 1.497 -0.709 -1.277; H 2.840 0.900 -1.202; H 2.803 0.081 -2.759; H 3.622 -0.666 -1.381; H 1.407 -1.617 -1.721"}}, {"species": "YCl2", "name": "yttrium dichloride", "formula": "Cl2Y", "spin": "doublet", "⟨S²⟩_in_ωB97M-V": 0.75, "starts_relaxed": {"by the learned potential": 8, "by DFT, until clearly higher": 3}, "in_PBE0-D3(BJ)": {"bonds_to_the_centre": [{"ligand": "Cl", "count": 2, "distances_Å": {"Y–Cl": 2.416}, "bond_order": 1.0, "relaxed_force_constant_N_per_m": 193, "ligand's_intrinsic_charge_e": -0.42}], "angles_degrees": {"Cl–Y–Cl": [125]}, "centre's_charge_e": {"intrinsic": 0.84, "Bader": 1.48}, "centre's_intrinsic_spin_population": 1.0, "dipole_moment_D": 3.05, "highest_filled_level_eV": -5.04, "orbital_gap_eV": 2.55, "zero_point_energy_kJ_per_mol": 4.7, "entropy_at_298_K_J_per_mol_K": 309, "strongest_harmonic_infrared_bands_[cm⁻¹,km/mol]": [[350, 23], [376, 106]], "atoms_Å": "Y 0.000 0.000 0.000; Cl 2.415 -0.073 0.029; Cl -1.364 0.538 -1.920"}}, {"species": "NHMe", "name": "methylaminyl radical", "formula": "CH4N", "smiles": "C[NH]", "spin": "doublet", "⟨S²⟩_in_ωB97M-V": 0.754}], "run_times": ["search over shapes, conformers and spins, with the learned potential OrbMol-v2, 3 runs (3 to 9 atoms): 12 to 38 s each on 4 vCPUs (AMD EPYC).", "PBE0-D3(BJ) relaxations and vibrations, in the DFT code, 3 runs (3 to 9 atoms): 23 to 254 s each on 4 vCPUs (AMD EPYC).", "single points in four functionals, with PBE0's charges and bond orders, in the DFT code, 3 runs (3 to 9 atoms): 20 to 95 s each on 4 vCPUs (AMD EPYC).", "PBE0 single points without and with spin–orbit coupling, in the DFT code, 3 runs (3 to 9 atoms): 8 to 21 s each on 4 vCPUs (AMD EPYC).", "CCSD(T) in a triple-zeta basis, and MP2 in a quadruple-zeta one, in the DFT code (9 atoms): 42 s on 16 vCPUs (AMD EPYC).", "CCSD(T) in a triple-zeta basis, and MP2 in a quadruple-zeta one, in the DFT code (3 atoms): 43 s on 8 vCPUs (AMD EPYC).", "CCSD(T) in a triple-zeta basis, and MP2 in a quadruple-zeta one, in the DFT code (6 atoms): 11 s on 4 vCPUs (AMD EPYC).", "PBE0-D3(BJ) single points of the two unrelaxed fragments, in the DFT code (3 atoms): 14 s on 4 vCPUs (AMD EPYC)."]}